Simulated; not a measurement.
{"formula": "Rb4CuHg3F12", "space_group": "I4/mmm", "property": "Bader charges", "method": {"name": "r²SCAN+U (U = 3 eV on Cu), with Bader's analysis of the density", "program": "our DFT code", "known_error": "In our tests on over 100 crystals, our DFT code's and VASP's mean charges of an element differed by 0.01 e in the median, and by about 0.3 e at most, in perchlorates, where our DFT code's match a calculation with all the electrons."}, "notes": ["A Bader charge is not an oxidation state: in a salt it's usually smaller, and in an alloy it also counts how the atoms share the space.", "Our own script averages the atoms' charges, and gives any maximum of the density on a bond between two like atoms of a non-metal or metalloid to those atoms.", "The values leave out spin–orbit coupling.", "The remaining notes are on the crystal's structure and ground state.", "In our tests on five chlorides and bromides, the gap in r²SCAN with a U was up to 1.5 eV too narrow. We have tested no fluoride, whose gap may be several eV too narrow.", "r²SCAN+U can choose the wrong magnetic order, or give one to a crystal that really has none.", "With a U, an order of the d orbitals can distort a crystal far more than it really does."], "caution": "The crystal's structure or ground state is in some doubt; see the notes after the results.", "structure": {"cell": {"a": 8.841, "c": 9.03}, "sites": [["Rb", "8f", 0.25, 0.25, 0.25], ["Cu", "2a", 0, 0, 0], ["Hg", "2b", 0, 0, 0.5], ["Hg", "4c", 0, 0.5, 0], ["F", "4d", 0, 0.5, 0.25], ["F", "4e", 0, 0, 0.2575], ["F", "8i", 0.2197, 0, 0], ["F", "8j", 0.242, 0.5, 0]], "relaxed_in": "r²SCAN+U (U = 3 eV on Cu)", "starting_structure": "a calculated one from the Alexandria database"}, "values": {"mean_charges_e": {"Rb": 0.92, "Cu": 1.43, "Hg": 1.31, "F": -0.75}, "mean_basin_volumes_Å3": {"Rb": 26.3, "Cu": 9.3, "Hg": 17.5, "F": 15.5}}, "ground_state": {"method": "r²SCAN+U", "program": "our DFT code", "energy_above_hull_meV_per_atom": 17, "magnetic_order": "ferromagnetic", "kind_of_order_is_decided_in_this_method": false}, "notes_on_the_results": {"notes": ["The remaining notes are on the crystal's structure and ground state.", "The crystal's relaxation began in space group Im-3m with 20 atoms in the primitive cell, and didn't keep that symmetry.", "The magnetic order is undecided, since the lowest states are too close to rank with confidence. The spins lie 7.7 Å or more apart and hardly couple, so they would be paramagnetic at all but the lowest temperatures.", "The gap depends on the order: in r²SCAN+U and on the same k-points, another state, with opposed spins and no net moment, has a gap that is 0.06 eV wider."]}, "run_times": {"this_property": ["Our DFT code, r²SCAN+U single point with Bader charges (20 atoms, 128 k-points, spin-polarised): 24 s on 16 vCPUs (Intel Xeon)."]}}